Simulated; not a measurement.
{"formula": "MoSeS", "space_group": "R3m", "property": "electric field gradients and quadrupole couplings", "method": {"name": "r²SCAN+rVV10", "program": "dft", "known_error": "In our tests on 74 crystals, 83 quadrupole couplings of various elements lay typically 10% from the measured ones, and within 25% four times in five, though small ones can be far off."}, "notes": ["The gradients are for atoms at rest. Vzz is the tensor's principal value of largest size. A coupling is the size of eQVzz/h, for the isotope's tabulated quadrupole moment Q (Stone, IAEA, INDC(NDS)-0833, 2021)."], "caution": "The crystal's structure or ground state is in some doubt; see the notes after the results.", "structure": {"cell": {"a": 3.241, "c": 19.07}, "sites": [["Mo", "3a", 0, 0, 0], ["Se", "3a", 0, 0, 0.2447], ["S", "3a", 0, 0, 0.4131]], "relaxed_in": "r²SCAN+rVV10", "starting_structure": "a calculated one from the Open Quantum Materials Database"}, "values": {"sites": {"Mo": {"Vzz_1e21_V_per_m2": -7.13, "asymmetry": 0.0, "isotope": "95Mo", "quadrupole_coupling_size_MHz": 3.79, "highest_NQR_line_MHz": 1.14}, "Se": {"Vzz_1e21_V_per_m2": -11.2, "asymmetry": 0.0}, "S": {"Vzz_1e21_V_per_m2": -5.21, "asymmetry": 0.0, "Vzz_axis": "along c", "isotope": "33S", "quadrupole_coupling_size_MHz": 8.74, "highest_NQR_line_MHz": 4.37}}}, "ground_state": {"method": "r²SCAN+rVV10", "program": "dft", "energy_above_hull_meV_per_atom": 7, "magnetic_order": "none"}, "notes_on_the_results": {"notes": ["By Löwdin's projections, S's p orbital along the axis of Vzz holds 1.56 electrons, and the two across it 1.40 each on average. These counts move charge from anions to cations, so they compare only between sites with like neighbours, and to about 0.03 electron. In our tests an imbalance of under 0.2 electron followed the gradient poorly.", "The remaining notes are on the crystal's structure and ground state.", "At its size, the gap in r²SCAN+rVV10 is typically 20 to 40% too narrow, by our tests, and can be under half the real one."]}, "run_times": {"this_property": ["r²SCAN+rVV10 single point with electric field gradients (3 atoms, 722 k-points): 8 s on 4 vCPUs (AMD EPYC).", "r²SCAN+rVV10 single point (3 atoms, 722 k-points): 15 s on 4 vCPUs (Intel Xeon).", "Together these used 92 vCPU-seconds."]}}